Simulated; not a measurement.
{"fragment": "Ti(CH3CH(CH3)O)4", "formula": "TiC12H28O4", "face": "Al₃Ti(110)", "about": "Part of a network of reactions for the thermal atomic layer deposition of Al3Ti on itself. The slab was cut from the crystal at rev-vdW-DF2's lattice (a = 3.833, c = 8.610 Å), and is 8.1 Å thick, with its lowest 57% of atoms held and Al outermost. In rev-vdW-DF2 it had the lowest surface energy of 23 endings of 9 low-index faces that aren't polar, each in its smallest cell, at chemical potentials midway between those of the film's equilibria with its two neighbouring solids. In rev-vdW-DF2's tests of this slab with Cl, CO and an adatom, a finer k-mesh than the energies' moved an energy of adsorption by up to 0.03 eV (1.9%), a wider cell (where the site was the same) by 0.007 eV (0.5%), and more held layers by 0.07 eV (4.5%), where the percentages are of those energies' mean size.", "method": "Plane-wave PAW DFT. rev-vdW-DF2 made the structures and vibrations, from starts that learned potentials proposed, and r²SCAN+rVV10, optB88-vdW and RPBE are single points on those structures. optB88-vdW is close kin to rev-vdW-DF2, so their agreement shows little, and RPBE has no dispersion, so it binds large fragments too weakly. A star marks what is adsorbed. Each fragment is alone in its cell on a clean face, where a film that grows is crowded and rough. Energies are electronic, with no zero-point energy unless they say so. The slab is Al88Ti24, with its lowest 64 atoms held, in a cell of 1.87 nm² by 27.5 Å, with a dipole correction. Its k-mesh is 2×2 shifted for structures and 2×2 shifted for energies, which are extrapolated from a Gaussian smearing of 0.2 eV. Each energy had a search for lower electronic states. rev-vdW-DF2's also tested for a magnet, and the other methods have spin only where it found one. Free molecules and solids were relaxed in rev-vdW-DF2 too, in cells and meshes of their own, and each method has one cutoff for them and the slab. Atoms count as bonded within 1.22 times the sum of their covalent radii plus 0.1 Å, and hollows of different stacking aren't told apart. Wavenumbers are with the slab held still, so by the reduced mass the stretch of a bond to one of its atoms is too low, by up to about half where that atom is much the lighter.", "search": "The learned potential PET-MAD relaxed 112 starts, which were made by bringing the free molecule down onto the face, and as that could put its centre on the slab, 72 more that were docked. It then tried 96 changes to the lowest. Another learned potential relaxed 144 more starts. DFT relaxed 4 of the proposed structures.", "known_errors": ["Against 9 binding energies of H, O and small molecules on Ru, Rh and Ir, derived from measurements, the mean absolute error was 0.33 eV (29% of the mean size) in rev-vdW-DF2, 0.49 (43%) in r²SCAN+rVV10, 0.33 (29%) in optB88-vdW and 0.29 (25%) in RPBE. In rev-vdW-DF2, all of them were too strong. RPBE's error is mostly that of NH₃ and two alkanes, which it binds too weakly or not at all. In rev-vdW-DF2, 7 differences between them of over 0.2 eV (0.61 on average) were 25% off, and 100% had the right sign. So rev-vdW-DF2 missed our pass mark (0.2 eV and 25%, with differences under 50% off and 85% right in sign). Trends between faces are barely tested. No measured case had a halogen, a precursor or a large ligand, or was on Mo or a compound.", "In all 26 whole reactions that were checked against tabulated enthalpies (of metal halides, carbonyls and RuO₄), all four methods put the way from the gaseous precursor to the film too far uphill, by a mean 1.6 to 1.9 eV a molecule (47% to 57% of the mean size). Their spread doesn't show this error, and how it's shared among the steps is unknown.", "A random 75 early fragments were searched again, about three times as hard and from another seed. In rev-vdW-DF2 that found a state over 0.1 eV lower (3% of a mean formation energy) in 6 of them, by at most 0.8 eV. The larger ones among them had had about 50 to 65 starts on PET-MAD, where later ones have 112."], "adsorption_energy_eV": {"reaction": "Ti(CH3CH(CH3)O)4(g) → Ti(CH3CH(CH3)O)4*", "rev-vdW-DF2": -3.21, "r²SCAN+rVV10": -3.49, "optB88-vdW": -3.47, "RPBE": -0.32, "range": "3.17 eV, 121% of their mean size (0.28 eV without RPBE)", "signs": "agree"}, "formation_energy_eV": {"reaction": "Ti(solid) + 12 CH4(g) + 4 H2O(g) → Ti(CH3CH(CH3)O)4* + 14 H2(g)", "rev-vdW-DF2": 1.03, "r²SCAN+rVV10": 1.6, "optB88-vdW": 0.33, "RPBE": 6.44, "range": "6.11 eV, 260% of their mean size (1.27 eV without RPBE)", "signs": "agree"}, "desorption": {"about": "Whole, by detailed balance with an ideal gas, assuming that every collision sticks with no barrier, on 15 sites a nm². It may react sooner. The adsorbate's atoms vibrate harmonically on a rigid slab, with imaginary modes and those under 50 cm⁻¹ raised to that, which understates the entropy of what is loosely bound.", "°C": [200, 300, 400], "rev-vdW-DF2_zero_point_change_on_adsorbing_eV": 0.04, "free_energy_of_adsorption_at_10_Pa_eV": {"rev-vdW-DF2": [-1.29, -0.9, -0.51], "r²SCAN+rVV10": [-1.57, -1.18, -0.79], "optB88-vdW": [-1.56, -1.16, -0.77]}, "log10_rate_constant_per_s": {"rev-vdW-DF2": [-10.1, -4.3, -0.2], "r²SCAN+rVV10": [-13.1, -6.7, -2.3], "optB88-vdW": [-12.9, -6.6, -2.2], "range": [3.0, 2.4, 2.1]}, "unbound_at_this_structure_or_too_weakly_bound_for_a_rate_in": ["RPBE"]}, "in_rev-vdW-DF2": {"bonded": "Ti to 4 Al and 1 Ti; O to 1 Al (×4)", "bonds_to_the_slab_Å": {"Ti1–Ti(s)": [2.77], "Ti1–Al(s)": [2.89, 2.89, 2.9, 2.9], "O12–Al(s)": [1.88], "O23–Al(s)": [1.88], "O34–Al(s)": [1.89], "O45–Al(s)": [1.89]}, "own_bonds_Å": {"C2–C6": 1.52, "C6–C8": 1.52, "Ti1–O12": 2.04, "C6–O12": 1.45, "C13–C17": 1.52, "C17–C19": 1.52, "Ti1–O23": 2.04, "C17–O23": 1.45, "C24–C28": 1.52, "C28–C30": 1.52, "Ti1–O34": 2.06, "C28–O34": 1.45, "C35–C39": 1.52, "C39–C41": 1.52, "Ti1–O45": 2.06, "C39–O45": 1.45}, "bader_charge_e": -1.96, "bader_charges_e": {"Ti1": 1.37, "C2": 0.02, "C6": 0.48, "C8": -0.0, "O12": -1.3, "C13": -0.0, "C17": 0.48, "C19": 0.02, "O23": -1.3, "C24": 0.01, "C28": 0.48, "C30": 0.02, "O34": -1.31, "C35": 0.02, "C39": 0.48, "C41": 0.01, "O45": -1.31}, "work_function_eV": {"clean": 4.31, "with_it": 3.27}, "d_band_centre_of_the_bonded_atoms_when_clean_eV": 1.23, "largest_move_of_a_slab_atom_Å": 0.17, "wavenumbers_cm-1": "45 53 61 71 86 90 100 101 114 117 135 139 140 145 146 183 186 200 204 210 211 215 227 228 235 243 259 260 273 281 288 294 301 350 354 396 399 412 415 441 443 491 497 506 506 534 537 807 808 811 817 893 895 896 897 902 905 909 909 910 910 911 919 1086 1087 1090 1095 1112 1114 1116 1117 1143 1144 1152 1152 1303 1304 1307 1308 1315 1316 1325 1326 1341 1342 1345 1346 1359 1359 1362 1363 1418 1419 1421 1421 1422 1425 1427 1428 1434 1435 1439 1441 1448 1448 1449 1454 2869 2869 2916 2917 2927 2929 2930 2932 2933 2934 2946 2948 2989 2990 2997 2998 2998 2999 3004 3004 3011 3011 3021 3022 3028 3028 3032 3034", "poses_and_their_eV_above_it_on_the_structures_mesh": [["Ti to 4 Al and 1 Ti; O to 1 Al (×4)", 0.0], ["Ti to 4 Al and 1 Ti; O to 1 Al (×4)", 0.08], ["Ti to 4 Al and 1 Ti; O to 1 Al (×4)", 0.11]], "structure_Å": "Ti1 0.00 0.00 1.52; C2 1.18 -3.55 3.48; H3 1.03 -4.03 4.46; H4 1.37 -4.35 2.74; H5 2.08 -2.92 3.53; C6 -0.06 -2.75 3.10; H7 -0.26 -2.01 3.88; C8 -1.28 -3.65 2.94; H9 -2.15 -3.08 2.58; H10 -1.08 -4.46 2.23; H11 -1.54 -4.10 3.91; O12 0.21 -2.00 1.88; C13 1.29 3.64 2.94; H14 1.09 4.46 2.23; H15 2.15 3.07 2.58; H16 1.54 4.09 3.91; C17 0.06 2.75 3.10; H18 0.27 2.01 3.88; C19 -1.18 3.56 3.48; H20 -2.07 2.92 3.53; H21 -1.36 4.35 2.74; H22 -1.02 4.03 4.46; O23 -0.21 2.00 1.88; C24 -4.09 -0.81 3.12; H25 -4.64 -0.91 2.17; H26 -4.77 -0.39 3.87; H27 -3.80 -1.82 3.45; C28 -2.86 0.08 2.99; H29 -3.18 1.10 2.69; C30 -2.12 0.15 4.31; H31 -1.17 0.70 4.23; H32 -2.74 0.66 5.07; H33 -1.90 -0.87 4.68; O34 -1.98 -0.40 1.94; C35 2.12 -0.15 4.31; H36 1.91 0.87 4.68; H37 1.17 -0.69 4.23; H38 2.73 -0.66 5.07; C39 2.86 -0.09 2.99; H40 3.18 -1.11 2.69; C41 4.09 0.80 3.12; H42 4.77 0.38 3.87; H43 3.80 1.81 3.45; H44 4.64 0.90 2.17; O45 1.98 0.40 1.94; Ti(s) 0.00 0.00 -1.24; Al(s) -2.43 -0.75 0.14; Al(s) 2.42 0.75 0.14; Al(s) 0.16 2.52 0.11; Al(s) -0.16 -2.52 0.11"}, "run_times": ["a search for a fragment's poses with the learned potential PET-MAD (157 atoms): 4,844 s on 16 vCPUs (AMD EPYC).", "relaxations with a learned potential, and not DFT (157 atoms): 48 s on one shared H100.", "rev-vdW-DF2 relaxation of a slab, 5 runs (112 to 157 atoms): 39 to 671 s each on 16 vCPUs (AMD EPYC, Intel Xeon).", "rev-vdW-DF2 single point on a slab, with a search for lower electronic states, 3 runs (112 to 157 atoms): 21 to 210 s each on 16 vCPUs (AMD EPYC).", "r²SCAN+rVV10 single point on a slab, with a search for lower electronic states, 2 runs (112 to 157 atoms): 121 to 180 s each on 16 vCPUs (AMD EPYC, Intel Xeon).", "optB88-vdW single point on a slab, with a search for lower electronic states, 2 runs (112 to 157 atoms): 41 to 49 s each on 16 vCPUs (AMD EPYC).", "RPBE single point on a slab, with a search for lower electronic states, 2 runs (112 to 157 atoms): 27 to 34 s each on 16 vCPUs (AMD EPYC).", "rev-vdW-DF2 force constants of an adsorbate by finite differences in the DFT code, 8 runs (157 atoms): 991 to 2,178 s each on 16 vCPUs (AMD EPYC, Intel Xeon)."]}